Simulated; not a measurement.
{"formula": "TiNb2Ga4", "space_group": "I4/mmm", "property": "relaxed structure and formation energy", "method": {"name": "r²SCAN", "program": "dft", "known_error": "On alloys and other crystals with few anions or none in our tests, it missed measured formation enthalpies by 0.05 eV per atom and volumes by 1.5% on average. Its competing phases and elements may have used any of our builds. Put on one zero, their energies agreed within 0.13 meV per atom in nine of ten, but about one magnetic run in fifty ended in another state."}, "notes": ["A learned potential took the relaxation's first steps, and DFT finished it. No distortion of lower symmetry was looked for, except any that an order of spins or orbitals brings, so the crystal may be unstable against one.", "The hull is built from a list of measured and predicted phases of these elements, in the same method. Most of those were relaxed by a learned potential and then loosely by DFT, which in a few left the potential's cell as it was.", "In our tests the cohesive energies of 22 transition metals missed by 0.4 eV per atom on average, and a compound carries its elements' errors in proportion.", "The states at the Fermi level are averaged over about 0.1 eV.", "The formation energy is relative to ω-Ti (lower in r²SCAN than its usual form), bcc Nb and α-Ga.", "Our list of phases has no other structure of this formula, so none was compared."], "structure": {"cell": {"a": 6.489, "c": 5.53}, "sites": [["Ti", "2a", 0, 0, 0], ["Nb", "4d", 0, 0.5, 0.25], ["Ga", "8h", 0.2991, 0.2991, 0]], "relaxed_in": "r²SCAN", "before_relaxation": {"source": "a calculated one from the Alexandria database", "space_group": "I4/mmm", "cell": {"a": 6.534, "c": 5.588}, "sites": [["Ti", "2a", 0, 0, 0], ["Nb", "4d", 0, 0.5, 0.25], ["Ga", "8h", 0.2975, 0.2975, 0]]}}, "values": {"formation_energy_eV_per_atom": -0.361, "energy_above_hull_meV_per_atom": 88, "cohesive_energy_eV_per_atom": 4.49, "band_gap_eV": 0.0, "states_at_fermi_level_per_eV_per_atom": 0.22, "unenhanced_sommerfeld_coefficient_mJ_per_K2_per_mol_of_atoms": 0.51, "density_g_per_cm3": 7.31, "volume_Å3_per_atom": 16.63, "magnetic_order": "none", "dimensions_of_bonding": 3, "is_polar": false, "nearest_neighbours_Å": {"Ga–Ga": 2.61, "Nb–Ga": 2.72, "Ti–Ga": 2.74}, "neighbours": {"Ti": "12 Ga (4 at 2.74 and 8 at 3.32 Å) and 8 Nb at 3.53 Å", "Nb": "8 Ga at 2.72 Å, 2 Nb at 2.77 Å and 4 Ti at 3.53 Å", "Ga": "4 Ga (2 at 2.61 and 2 at 2.91 Å), 4 Nb at 2.72 Å and 3 Ti (1 at 2.74 and 2 at 3.32 Å)"}, "lowest_mixture_of_other_formulas": [{"formula": "TiGa2", "space_group": "I4_1/amd", "share_of_atoms": 0.429, "formation_energy_eV_per_atom": -0.483, "structure_is_from": "the Materials Project"}, {"formula": "Nb3Ga2", "space_group": "P4/mbm", "share_of_atoms": 0.357, "formation_energy_eV_per_atom": -0.449, "structure_is_from": "the Materials Project"}, {"formula": "NbGa2", "space_group": "Pnma", "share_of_atoms": 0.214, "formation_energy_eV_per_atom": -0.378, "structure_is_by_analogy": true}], "energy_above_that_mixture_meV_per_atom": 88}, "notes_on_the_results": {"notes": ["No lower state came from starting with parallel or opposed spins.", "It has no gap, as the valence and conduction bands overlap, by at least 0.41 eV."]}, "run_times": {"relaxation_and_ground_state": ["The learned potential PET-MAD, first guess at the structure, which DFT may not use (7 atoms): 21 s on 4 vCPUs (AMD EPYC).", "r²SCAN single point, 8 runs: from 6 s (7 atoms, 72 k-points, spin-polarised) to 19 s (14 atoms, 128 k-points, spin-polarised, light settings) on 4 vCPUs, summing to 89 s.", "r²SCAN single point (14 atoms, 128 k-points, spin-polarised, light settings): 16 s on 16 vCPUs (Intel Xeon).", "r²SCAN relaxation (7 atoms, 7×7×7 k-mesh, 4 steps): 12 s on 4 vCPUs (Intel Xeon).", "r²SCAN single point with band energies, 3 runs (7 atoms, 360 k-points): from 7 s (bands at 12 k-points) to 11 s (bands at 163 k-points) on 4 vCPUs, summing to 27 s.", "r²SCAN single point with band energies (7 atoms, 360 k-points, bands at 570 k-points): 13 s on 16 vCPUs (AMD EPYC).", "Together these used 18 vCPU-minutes."]}}